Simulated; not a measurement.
{"subject": "A step of wet etching: the Si–P bond of SiF₃–PH₂, attacked in water by HF₂⁻, with 3 further water molecules", "context": "The cluster is a free molecule that stands for one site of phosphorus-doped silicon, with no lattice to hold it. The etchant is met in buffered and dilute HF. Clusters and etchants are crossed systematically, so this needn't be a workable etch, and one step's rate isn't a film's etch rate.", "cluster_smiles": "F[Si:1](F)(F)[PH2:2]", "etchant_smiles": "[F-:3].F", "numbered_atoms": "1 is the centre, 2 leaves it, and 3 or an atom like it attacks. Protons on N, O, S and halogens are free to move, so the names are of the starting forms.", "total_charge": -1, "method": {"search": "A learned potential (OrbMol-v2), with a correction for the solvent that we fitted to DFT, searched at random for the complexes, intermediates and saddles, with protons passing directly or by way of the other molecules. It kept only paths on which the named etchant breaks the named bond, though a water may bind the centre too, and which leave the cluster's other bonds whole. So an attack by another of the molecules, on another bond or on a capping group may be faster. Most of that search ran on a quicker network that we taught to copy the potential, which then refined the lowest. All structures are closed shells, so no path by way of radicals, or of the solid's own electrons and holes, was searched.", "structures_and_vibrations": "B3LYP-D4 in PySCF, in a C-PCM continuum of water with SMD's radii (but at least 2 Å for metals), then converged the lowest candidates, followed each saddle downhill to both its ends by relaxations in short steps, and gave the vibrations, by differences of its forces. Its basis is def2-SVP on H to F, and def2-TZVP on heavier atoms without the main groups' f functions, with diffuse functions on N, chalcogens and halogens. Every structure, vibration and energy here is from DFT or beyond. ", "energies": "Final energies are single points by PySCF, in the def2-TZVPD basis with density fitting, in SMD's continuum of water at 25 °C, with SMD18's radii for Br and I and at least 2 Å for each metal. Elements past Kr have def2's scalar-relativistic core potentials, and there is no other relativity, no spin–orbit coupling and no counterpoise correction. The second continuum is C-PCM, with 1.2 times the van der Waals radii (1.32 Å for H, and at least 2.4 Å for metals) and no surface tensions. The values in a vacuum are on the same structures. There most ions with two or more negative charges don't bind their last electrons, which only the basis holds in. CCSD(T) is a composite estimate of its basis limit in a vacuum, with ωB97M-V's solvation energy added: Hartree–Fock in quadruple zeta, MP2's correlation extrapolated from triple and quadruple zeta (both by PySCF), and Psi4's DLPNO-CCSD(T) less its local MP2 in triple zeta, with its normal cut-offs, but for a tight one on pairs and looser ones on triples. The bases are jun-cc-pV(n+d)Z for H, B to F and Al to Cl, cc-pwCVnZ for the d block, and aug-cc-pwCVnZ less its highest diffuse shell for the heavier p block, with core potentials from Cu on. The d block's outer cores and the heavier p block's d shells are correlated, and other cores are frozen. On 14 small reactions of ours, the local approximation was 0.014 eV (0.6% of their mean size) from canonical CCSD(T) on average, and at most 0.04 eV (3%), and bound every complex a little too weakly.", "charges_and_bond_orders": "Charges, Wiberg's bond orders (both in intrinsic atomic orbitals) and frontier levels are ωB97M-V's in SMD. Atoms are numbered by their lines in that point's own structure, and angles are in degrees.", "free_energies": "A free energy adds to each method's energy the zero-point and thermal terms of a rigid rotor and harmonic oscillator, with Grimme's free-rotor entropy for soft modes, at 1 mol/L. Each state is the lowest arrangement that was found for it, with no symmetry number or entropy of conformers, so values are for one bond. Changes of conformer and of hydrogen bonds, the moves of protons away from an intermediate's centre or within the reactants' and products' complexes, and a metal's uptake of water are all taken to be fast.", "barriers_and_rates": "The barrier is the largest rise in free energy along the path, from the separate reactants, their complex, or any intermediate that is reached before that rise's top. B3LYP-D4, with estimated thermal terms, judges which minima off the path are so reached. But where such a minimum seemed deep enough to raise the barrier, and its way in lay within about 30 kJ/mol of that top, ωB97M-V at 25 °C settles it for all methods. Every method's barrier is along the path that is lowest by ωB97M-V, which needn't be its own lowest. Rates are Eyring's, with no tunnelling or recrossing. The continuum is that of pure water at 25 °C at every temperature, which is a rough stand-in for a hot or concentrated bath, and its own entropy is counted in the energy. Bringing molecules together costs a gas's entropy here, so a barrier from the separate reactants probably grows too fast with temperature, by roughly 15 kJ/mol in 100 K, and these rates give no reliable activation energy."}, "known_errors": "These calculations missed their check against measurements, in every method. On 31 measured rates of molecules in water, ωB97M-V's barriers are 13 kJ/mol (17%) off on average, which is over a hundredfold in rate. It orders 49 of 53 clearly different pairs of molecules' rates rightly, but its differences are about as far off as the measured ones are large. Against 19 etch rates of Si, Ge and their compounds, each taken as one site's barrier, it's 27 kJ/mol (30%) off, and orders only 16 of 21 clear pairs rightly, so it doesn't predict selectivities. Its 22 activation energies are 30 kJ/mol (51%) too low on average. No molecule tested an oxidation, fluoride's attack on Si, or any bond of Si or Ge but Si–O, and nothing tested HfO₂, ZrO₂, a low-k film or any III–V compound but AlN. In our own tests, three new searches in place of the one, with an earlier and less thorough way of following them up, moved 102 barriers by 4 kJ/mol (6%) on average, 13 of them by over 10, and by at most 26. Converging and vibrating the structures again in a triple-zeta basis on every atom moved 21 smaller cases' barriers by 1.2 kJ/mol (1.4%) on average, and by at most 4. The forces leave out the grid's response. Adding it, on a finer grid, moved 34 structures' free energies by 0.3 kJ/mol on average (0.4% of a typical barrier), and by at most 3.", "separate_reactants": {"about": "The zero of every level is the cluster alone at 1 mol/L, and the etchant together with its waters at 1 mol/L, each in the continuum. The etchant's waters are arranged as in a further search, for forms with fewer hydrogen bonds, whose softer vibrations lower the free energy. ", "cluster": {"centre": "Si2", "centre's_charge": 1.8, "centre's_neighbours": [{"atoms": "Si2–P5", "group": "PH₂, which leaves", "length_ang": 2.216, "bond_order": 1.0, "charge": -0.12}, {"atoms": "Si2–F1", "group": "F", "length_ang": 1.6, "bond_order": 0.64, "charge": -0.58, "hydrogen_bonds_accepted": 0, "angle_from_the_leaving_atom": 112}, {"atoms": "Si2–F3", "group": "F", "length_ang": 1.6, "bond_order": 0.64, "charge": -0.58, "hydrogen_bonds_accepted": 0, "angle_from_the_leaving_atom": 112}, {"atoms": "Si2–F4", "group": "F", "length_ang": 1.6, "bond_order": 0.64, "charge": -0.57, "hydrogen_bonds_accepted": 0, "angle_from_the_leaving_atom": 117}], "highest_filled_eV": -10.393, "lowest_empty_eV": 0.797}, "etchant_with_its_waters": {"molecules": "HF₂⁻ + 3 H₂O", "highest_filled_eV": -11.33, "imaginary_modes_counted_as_real_per_cm": ["52i"]}}, "mechanism": "associative: the centre takes a new group, and the bond breaks afterwards", "lowest_path_found": [{"point": "the reactants' complex", "molecules": "SiH₂PF₃ + HF₂⁻ + 3 H₂O", "free_energy_at_25_C_kJ_per_mol": {"ωB97M-V": 43.1, "PBE0-D3(BJ)": 41.0, "r²SCAN-D4": 37.4, "LC-ωPBE-D3(BJ)": 44.4, "CCSD(T)": 49.2, "ωB97M-V in C-PCM": 43.4}, "energy_without_thermal_terms_by_ωB97M-V_kJ_per_mol": -19.3, "centre": "Si2", "centre's_charge": 1.78, "centre's_neighbours": [{"atoms": "Si2–P5", "group": "PH₂, which leaves", "length_ang": 2.215, "bond_order": 1.0, "charge": -0.12}, {"atoms": "Si2–F1", "group": "F", "length_ang": 1.601, "bond_order": 0.64, "charge": -0.57, "hydrogen_bonds_accepted": 0, "angle_from_the_leaving_atom": 116}, {"atoms": "Si2–F3", "group": "F", "length_ang": 1.596, "bond_order": 0.65, "charge": -0.57, "hydrogen_bonds_accepted": 0, "angle_from_the_leaving_atom": 113}, {"atoms": "Si2–F4", "group": "F", "length_ang": 1.6, "bond_order": 0.64, "charge": -0.57, "hydrogen_bonds_accepted": 0, "angle_from_the_leaving_atom": 112}]}, {"point": "held point 1", "what": "No lower saddle was found for this part, in which Si2–F7 forms. In its place this is the structure relaxed with Si2–F7 held apart, from which DFT falls to the bonded side when it's let go.", "force_left_on_that_bond_eV_per_ang": 0.06, "free_energy_at_25_C_kJ_per_mol": {"ωB97M-V": 39.5, "PBE0-D3(BJ)": 38.7, "r²SCAN-D4": 33.5, "LC-ωPBE-D3(BJ)": 41.9, "CCSD(T)": 44.2, "ωB97M-V in C-PCM": 40.3}, "energy_without_thermal_terms_by_ωB97M-V_kJ_per_mol": -22.8, "note": "By ωB97M-V, with the thermal terms, it lies under a neighbouring minimum, and so is no barrier from that side.", "centre": "Si2", "centre's_charge": 1.78, "centre's_neighbours": [{"atoms": "Si2–P5", "group": "PH₂, which leaves", "length_ang": 2.218, "bond_order": 1.0, "charge": -0.13}, {"atoms": "Si2–F1", "group": "F", "length_ang": 1.599, "bond_order": 0.64, "charge": -0.57, "hydrogen_bonds_accepted": 0, "angle_from_the_leaving_atom": 117}, {"atoms": "Si2–F3", "group": "F", "length_ang": 1.603, "bond_order": 0.64, "charge": -0.58, "hydrogen_bonds_accepted": 0, "angle_from_the_leaving_atom": 110}, {"atoms": "Si2–F4", "group": "F", "length_ang": 1.597, "bond_order": 0.64, "charge": -0.57, "hydrogen_bonds_accepted": 0, "angle_from_the_leaving_atom": 114}, {"atoms": "Si2–F7", "group": "F", "length_ang": 3.278, "bond_order": 0, "charge": -0.63, "hydrogen_bonds_accepted": 2, "angle_from_the_leaving_atom": 75}]}, {"point": "intermediate 1", "what": "an adduct", "molecules": "SiH₂PF₄⁻ + HF + 3 H₂O", "free_energy_at_25_C_kJ_per_mol": {"ωB97M-V": -6.1, "PBE0-D3(BJ)": -7.3, "r²SCAN-D4": -14.4, "LC-ωPBE-D3(BJ)": -2.9, "CCSD(T)": -1.1, "ωB97M-V in C-PCM": -9.3}, "energy_without_thermal_terms_by_ωB97M-V_kJ_per_mol": -85.4, "centre": "Si2", "centre's_charge": 1.78, "centre's_neighbours": [{"atoms": "Si2–P5", "group": "PH₂, which leaves", "length_ang": 2.259, "bond_order": 0.9, "charge": -0.22}, {"atoms": "Si2–F1", "group": "F", "length_ang": 1.638, "bond_order": 0.6, "charge": -0.6, "hydrogen_bonds_accepted": 0, "angle_from_the_leaving_atom": 128}, {"atoms": "Si2–F3", "group": "F", "length_ang": 1.695, "bond_order": 0.51, "charge": -0.65, "hydrogen_bonds_accepted": 0, "angle_from_the_leaving_atom": 91}, {"atoms": "Si2–F4", "group": "F", "length_ang": 1.651, "bond_order": 0.57, "charge": -0.59, "hydrogen_bonds_accepted": 1, "angle_from_the_leaving_atom": 120}, {"atoms": "Si2–F7", "group": "F", "length_ang": 1.728, "bond_order": 0.47, "charge": -0.62, "hydrogen_bonds_accepted": 1, "angle_from_the_leaving_atom": 90}]}, {"point": "saddle 1", "what": "Between the two ends of its descents, Si2–F6 forms and H17 moves from F6 to O8.", "unstable_mode_per_cm": "102i", "that_mode_mostly_changes": ["Si2–F6", "O8–H17"], "free_energy_at_25_C_kJ_per_mol": {"ωB97M-V": 15.7, "PBE0-D3(BJ)": 19.2, "r²SCAN-D4": 6.9, "LC-ωPBE-D3(BJ)": 20.9, "CCSD(T)": 26.2, "ωB97M-V in C-PCM": 12.7}, "energy_without_thermal_terms_by_ωB97M-V_kJ_per_mol": -62.2, "centre": "Si2", "centre's_charge": 1.79, "centre's_neighbours": [{"atoms": "Si2–P5", "group": "PH₂, which leaves", "length_ang": 2.316, "bond_order": 0.8, "charge": -0.24}, {"atoms": "Si2–F1", "group": "F", "length_ang": 1.71, "bond_order": 0.49, "charge": -0.61, "hydrogen_bonds_accepted": 1, "angle_from_the_leaving_atom": 89}, {"atoms": "Si2–F3", "group": "F", "length_ang": 1.653, "bond_order": 0.56, "charge": -0.62, "hydrogen_bonds_accepted": 0, "angle_from_the_leaving_atom": 102}, {"atoms": "Si2–F4", "group": "F", "length_ang": 1.684, "bond_order": 0.52, "charge": -0.64, "hydrogen_bonds_accepted": 0, "angle_from_the_leaving_atom": 89}, {"atoms": "Si2–F6", "group": "FH", "length_ang": 2.408, "bond_order": 0.14, "charge": -0.57, "hydrogen_bonds_accepted": 0, "angle_from_the_leaving_atom": 83}, {"atoms": "Si2–F7", "group": "F", "length_ang": 1.665, "bond_order": 0.56, "charge": -0.62, "hydrogen_bonds_accepted": 0, "angle_from_the_leaving_atom": 161}], "other_changing_bonds": [{"atoms": "F6–H17", "length_ang": 1.073, "bond_order": 0.48}, {"atoms": "O8–H17", "length_ang": 1.299, "bond_order": 0.34}]}, {"point": "intermediate 2", "what": "an adduct", "molecules": "SiH₂PF₅²⁻ + H₃O⁺ + 2 H₂O", "free_energy_at_25_C_kJ_per_mol": {"ωB97M-V": -1.9, "PBE0-D3(BJ)": 1.1, "r²SCAN-D4": -13.2, "LC-ωPBE-D3(BJ)": 1.7, "CCSD(T)": 10.7, "ωB97M-V in C-PCM": 2.2}, "energy_without_thermal_terms_by_ωB97M-V_kJ_per_mol": -89.5, "centre": "Si2", "centre's_charge": 1.81, "centre's_neighbours": [{"atoms": "Si2–P5", "group": "PH₂, which leaves", "length_ang": 2.378, "bond_order": 0.7, "charge": -0.31}, {"atoms": "Si2–F1", "group": "F", "length_ang": 1.704, "bond_order": 0.5, "charge": -0.66, "hydrogen_bonds_accepted": 0, "angle_from_the_leaving_atom": 90}, {"atoms": "Si2–F3", "group": "F", "length_ang": 1.776, "bond_order": 0.42, "charge": -0.61, "hydrogen_bonds_accepted": 1, "angle_from_the_leaving_atom": 89}, {"atoms": "Si2–F4", "group": "F", "length_ang": 1.743, "bond_order": 0.46, "charge": -0.62, "hydrogen_bonds_accepted": 1, "angle_from_the_leaving_atom": 89}, {"atoms": "Si2–F6", "group": "F", "length_ang": 1.698, "bond_order": 0.52, "charge": -0.65, "hydrogen_bonds_accepted": 0, "angle_from_the_leaving_atom": 177}, {"atoms": "Si2–F7", "group": "F", "length_ang": 1.704, "bond_order": 0.5, "charge": -0.66, "hydrogen_bonds_accepted": 0, "angle_from_the_leaving_atom": 93}]}, {"point": "saddle 2", "what": "Between the two ends of its descents, H13 moves from O8 to O9 and H16 moves from O9 to P5.", "unstable_mode_per_cm": "491i", "that_mode_mostly_changes": ["P5–H16", "O9–H16"], "free_energy_at_25_C_kJ_per_mol": {"ωB97M-V": 5.6, "PBE0-D3(BJ)": 3.9, "r²SCAN-D4": -13.5, "LC-ωPBE-D3(BJ)": 5.0, "CCSD(T)": 19.0, "ωB97M-V in C-PCM": 7.8}, "energy_without_thermal_terms_by_ωB97M-V_kJ_per_mol": -74.1, "centre": "Si2", "centre's_charge": 1.84, "centre's_neighbours": [{"atoms": "Si2–P5", "group": "PH₂, which leaves", "length_ang": 2.397, "bond_order": 0.64, "charge": -0.17}, {"atoms": "Si2–F1", "group": "F", "length_ang": 1.734, "bond_order": 0.46, "charge": -0.62, "hydrogen_bonds_accepted": 1, "angle_from_the_leaving_atom": 87}, {"atoms": "Si2–F3", "group": "F", "length_ang": 1.701, "bond_order": 0.5, "charge": -0.66, "hydrogen_bonds_accepted": 0, "angle_from_the_leaving_atom": 90}, {"atoms": "Si2–F4", "group": "F", "length_ang": 1.692, "bond_order": 0.52, "charge": -0.65, "hydrogen_bonds_accepted": 0, "angle_from_the_leaving_atom": 177}, {"atoms": "Si2–F6", "group": "F", "length_ang": 1.737, "bond_order": 0.46, "charge": -0.62, "hydrogen_bonds_accepted": 1, "angle_from_the_leaving_atom": 89}, {"atoms": "Si2–F7", "group": "F", "length_ang": 1.702, "bond_order": 0.5, "charge": -0.66, "hydrogen_bonds_accepted": 0, "angle_from_the_leaving_atom": 91}], "other_changing_bonds": [{"atoms": "P5–H16", "length_ang": 1.842, "bond_order": 0.41}, {"atoms": "O8–H13", "length_ang": 1.474, "bond_order": 0.23}, {"atoms": "O9–H13", "length_ang": 1.052, "bond_order": 0.61}, {"atoms": "O9–H16", "length_ang": 1.137, "bond_order": 0.49}]}, {"point": "intermediate 3", "what": "an adduct", "molecules": "SiH₃PF₅⁻ + 3 H₂O", "free_energy_at_25_C_kJ_per_mol": {"ωB97M-V": -88.9, "PBE0-D3(BJ)": -74.0, "r²SCAN-D4": -90.6, "LC-ωPBE-D3(BJ)": -85.0, "CCSD(T)": -82.9, "ωB97M-V in C-PCM": -89.0}, "energy_without_thermal_terms_by_ωB97M-V_kJ_per_mol": -161.2, "centre": "Si2", "centre's_charge": 1.94, "centre's_neighbours": [{"atoms": "Si2–P5", "group": "PH₃, which leaves", "length_ang": 2.564, "bond_order": 0.42, "charge": 0.23}, {"atoms": "Si2–F1", "group": "F", "length_ang": 1.694, "bond_order": 0.5, "charge": -0.61, "hydrogen_bonds_accepted": 1, "angle_from_the_leaving_atom": 86}, {"atoms": "Si2–F3", "group": "F", "length_ang": 1.679, "bond_order": 0.52, "charge": -0.64, "hydrogen_bonds_accepted": 0, "angle_from_the_leaving_atom": 84}, {"atoms": "Si2–F4", "group": "F", "length_ang": 1.68, "bond_order": 0.52, "charge": -0.64, "hydrogen_bonds_accepted": 0, "angle_from_the_leaving_atom": 84}, {"atoms": "Si2–F6", "group": "F", "length_ang": 1.7, "bond_order": 0.49, "charge": -0.61, "hydrogen_bonds_accepted": 1, "angle_from_the_leaving_atom": 86}, {"atoms": "Si2–F7", "group": "F", "length_ang": 1.657, "bond_order": 0.56, "charge": -0.63, "hydrogen_bonds_accepted": 0, "angle_from_the_leaving_atom": 179}]}, {"point": "saddle 3", "what": "Between the two ends of its descents, Si2–P5 breaks.", "unstable_mode_per_cm": "48i", "that_mode_mostly_changes": ["Si2–P5"], "free_energy_at_25_C_kJ_per_mol": {"ωB97M-V": -101.3, "PBE0-D3(BJ)": -80.0, "r²SCAN-D4": -98.5, "LC-ωPBE-D3(BJ)": -86.2, "CCSD(T)": -100.4, "ωB97M-V in C-PCM": -104.2}, "energy_without_thermal_terms_by_ωB97M-V_kJ_per_mol": -164.1, "note": "By ωB97M-V, with the thermal terms, it lies under a neighbouring minimum, and so is no barrier from that side.", "centre": "Si2", "centre's_charge": 2.08, "centre's_neighbours": [{"atoms": "Si2–P5", "group": "PH₃, which leaves", "length_ang": 3.571, "bond_order": 0.06, "charge": 0.05}, {"atoms": "Si2–F1", "group": "F", "length_ang": 1.622, "bond_order": 0.6, "charge": -0.6, "hydrogen_bonds_accepted": 0, "angle_from_the_leaving_atom": 177}, {"atoms": "Si2–F3", "group": "F", "length_ang": 1.64, "bond_order": 0.59, "charge": -0.61, "hydrogen_bonds_accepted": 0, "angle_from_the_leaving_atom": 73}, {"atoms": "Si2–F4", "group": "F", "length_ang": 1.656, "bond_order": 0.56, "charge": -0.59, "hydrogen_bonds_accepted": 1, "angle_from_the_leaving_atom": 69}, {"atoms": "Si2–F6", "group": "F", "length_ang": 1.666, "bond_order": 0.56, "charge": -0.63, "hydrogen_bonds_accepted": 0, "angle_from_the_leaving_atom": 83}, {"atoms": "Si2–F7", "group": "F", "length_ang": 1.684, "bond_order": 0.53, "charge": -0.61, "hydrogen_bonds_accepted": 1, "angle_from_the_leaving_atom": 87}], "other_imaginary_modes_counted_as_real_per_cm": ["9i"]}, {"point": "the products' complex", "molecules": "SiH₂OF₅⁻ + H₃P + 2 H₂O", "free_energy_at_25_C_kJ_per_mol": {"ωB97M-V": -118.5, "PBE0-D3(BJ)": -95.3, "r²SCAN-D4": -118.9, "LC-ωPBE-D3(BJ)": -104.3, "CCSD(T)": -112.9, "ωB97M-V in C-PCM": -122.6}, "energy_without_thermal_terms_by_ωB97M-V_kJ_per_mol": -197.9, "centre": "Si2", "centre's_charge": 2.02, "centre's_neighbours": [{"atoms": "Si2–P5", "group": "PH₃, which leaves", "length_ang": 4.665, "bond_order": 0, "charge": 0.05}, {"atoms": "Si2–F1", "group": "F", "length_ang": 1.676, "bond_order": 0.54, "charge": -0.64, "hydrogen_bonds_accepted": 0}, {"atoms": "Si2–F3", "group": "F", "length_ang": 1.717, "bond_order": 0.48, "charge": -0.62, "hydrogen_bonds_accepted": 1}, {"atoms": "Si2–F4", "group": "F", "length_ang": 1.687, "bond_order": 0.52, "charge": -0.65, "hydrogen_bonds_accepted": 0}, {"atoms": "Si2–F6", "group": "F", "length_ang": 1.688, "bond_order": 0.52, "charge": -0.65, "hydrogen_bonds_accepted": 0}, {"atoms": "Si2–F7", "group": "F", "length_ang": 1.682, "bond_order": 0.52, "charge": -0.64, "hydrogen_bonds_accepted": 0}, {"atoms": "Si2–O8", "group": "OH₂", "length_ang": 1.916, "bond_order": 0.38, "charge": -0.7, "hydrogen_bonds_accepted": 0}]}], "barrier": {"at_25_C_kJ_per_mol": {"ωB97M-V": 43.1, "PBE0-D3(BJ)": 41.0, "r²SCAN-D4": 37.4, "LC-ωPBE-D3(BJ)": 44.4, "CCSD(T)": 49.2, "ωB97M-V in C-PCM": 43.4}, "range_over_the_methods_kJ_per_mol": 11.8, "that_range_as_percent_of_ωB97M-V's_barrier": 27, "by_ωB97M-V_it_runs": "from the separate reactants to the reactants' complex", "its_parts_by_ωB97M-V_kJ_per_mol": {"energy_in_a_vacuum": -8.8, "the_continuum": -10.5, "zero_point_energy": 6.4, "thermal_enthalpy": -1.2, "minus_T_times_entropy": 57.1}, "the_same_rise_by_the_structures'_B3LYP-D4_kJ_per_mol": 40.3}, "rates": [{"celsius": 25, "barrier_by_ωB97M-V_kJ_per_mol": 43.1, "log10_of_the_rate_per_second_with_1_mol_per_L_of_etchant": {"ωB97M-V": 5.2, "PBE0-D3(BJ)": 5.6, "r²SCAN-D4": 6.2, "LC-ωPBE-D3(BJ)": 5.0, "CCSD(T)": 4.2, "ωB97M-V in C-PCM": 5.2}}, {"celsius": 80, "barrier_by_ωB97M-V_kJ_per_mol": 53.8, "log10_of_the_rate_per_second_with_1_mol_per_L_of_etchant": {"ωB97M-V": 4.9, "PBE0-D3(BJ)": 5.2, "r²SCAN-D4": 5.7, "LC-ωPBE-D3(BJ)": 4.7, "CCSD(T)": 4.0, "ωB97M-V in C-PCM": 4.9}}], "another_path": {"mechanism": "associative: the centre takes a new group, and the bond breaks afterwards", "points": ["the reactants' complex", {"point": "held point 2", "what": "No lower saddle was found for this part, in which Si2–O10 forms and H17 moves from F7 to F6. In its place this is the structure relaxed with Si2–O10 held apart, from which DFT falls to the bonded side when it's let go.", "force_left_on_that_bond_eV_per_ang": 0.04, "free_energy_at_25_C_kJ_per_mol": {"ωB97M-V": 41.6, "PBE0-D3(BJ)": 40.6, "r²SCAN-D4": 36.1, "LC-ωPBE-D3(BJ)": 43.9, "CCSD(T)": 47.1, "ωB97M-V in C-PCM": 39.7}, "energy_without_thermal_terms_by_ωB97M-V_kJ_per_mol": -19.8, "note": "By ωB97M-V, with the thermal terms, it lies under a neighbouring minimum, and so is no barrier from that side.", "centre": "Si2", "centre's_charge": 1.78, "centre's_neighbours": [{"atoms": "Si2–P5", "group": "PH₂, which leaves", "length_ang": 2.219, "bond_order": 1.0, "charge": -0.13}, {"atoms": "Si2–F1", "group": "F", "length_ang": 1.599, "bond_order": 0.64, "charge": -0.57, "hydrogen_bonds_accepted": 0, "angle_from_the_leaving_atom": 118}, {"atoms": "Si2–F3", "group": "F", "length_ang": 1.598, "bond_order": 0.64, "charge": -0.57, "hydrogen_bonds_accepted": 0, "angle_from_the_leaving_atom": 114}, {"atoms": "Si2–F4", "group": "F", "length_ang": 1.604, "bond_order": 0.64, "charge": -0.58, "hydrogen_bonds_accepted": 0, "angle_from_the_leaving_atom": 110}, {"atoms": "Si2–O10", "group": "OH₂", "length_ang": 3.369, "bond_order": 0, "charge": -0.86, "hydrogen_bonds_accepted": 0, "angle_from_the_leaving_atom": 77}]}, {"point": "intermediate 4", "what": "an adduct", "molecules": "SiH₄POF₃ + HF₂⁻ + 2 H₂O", "free_energy_at_25_C_kJ_per_mol": {"ωB97M-V": 19.3, "PBE0-D3(BJ)": 12.0, "r²SCAN-D4": 4.0, "LC-ωPBE-D3(BJ)": 13.8, "CCSD(T)": 29.7, "ωB97M-V in C-PCM": 12.3}, "energy_without_thermal_terms_by_ωB97M-V_kJ_per_mol": -50.9, "centre": "Si2", "centre's_charge": 1.76, "centre's_neighbours": [{"atoms": "Si2–P5", "group": "PH₂, which leaves", "length_ang": 2.259, "bond_order": 0.9, "charge": -0.22}, {"atoms": "Si2–F1", "group": "F", "length_ang": 1.697, "bond_order": 0.5, "charge": -0.65, "hydrogen_bonds_accepted": 0, "angle_from_the_leaving_atom": 91}, {"atoms": "Si2–F3", "group": "F", "length_ang": 1.697, "bond_order": 0.5, "charge": -0.65, "hydrogen_bonds_accepted": 0, "angle_from_the_leaving_atom": 91}, {"atoms": "Si2–F4", "group": "F", "length_ang": 1.641, "bond_order": 0.59, "charge": -0.6, "hydrogen_bonds_accepted": 0, "angle_from_the_leaving_atom": 125}, {"atoms": "Si2–O10", "group": "OH₂", "length_ang": 1.727, "bond_order": 0.57, "charge": -0.74, "hydrogen_bonds_accepted": 0, "angle_from_the_leaving_atom": 121}], "imaginary_modes_counted_as_real_per_cm": ["12i"]}, {"point": "saddle 4", "what": "Between the two ends of its descents, H17 moves from F7 to F6 and H18 moves from O10 to O9.", "unstable_mode_per_cm": "461i", "that_mode_mostly_changes": ["O10–H18", "O9–H18"], "free_energy_at_25_C_kJ_per_mol": {"ωB97M-V": 18.7, "PBE0-D3(BJ)": 10.0, "r²SCAN-D4": 1.2, "LC-ωPBE-D3(BJ)": 12.2, "CCSD(T)": 30.4, "ωB97M-V in C-PCM": 13.0}, "energy_without_thermal_terms_by_ωB97M-V_kJ_per_mol": -45.8, "note": "By ωB97M-V, with the thermal terms, it lies under a neighbouring minimum, and so is no barrier from that side.", "centre": "Si2", "centre's_charge": 1.75, "centre's_neighbours": [{"atoms": "Si2–P5", "group": "PH₂, which leaves", "length_ang": 2.266, "bond_order": 0.89, "charge": -0.23}, {"atoms": "Si2–F1", "group": "F", "length_ang": 1.708, "bond_order": 0.49, "charge": -0.66, "hydrogen_bonds_accepted": 0, "angle_from_the_leaving_atom": 91}, {"atoms": "Si2–F3", "group": "F", "length_ang": 1.706, "bond_order": 0.49, "charge": -0.66, "hydrogen_bonds_accepted": 0, "angle_from_the_leaving_atom": 91}, {"atoms": "Si2–F4", "group": "F", "length_ang": 1.649, "bond_order": 0.58, "charge": -0.61, "hydrogen_bonds_accepted": 0, "angle_from_the_leaving_atom": 118}, {"atoms": "Si2–O10", "group": "OH", "length_ang": 1.698, "bond_order": 0.62, "charge": -0.8, "hydrogen_bonds_accepted": 1, "angle_from_the_leaving_atom": 128}], "other_changing_bonds": [{"atoms": "F6–H17", "length_ang": 1.078, "bond_order": 0.47}, {"atoms": "F7–H17", "length_ang": 1.217, "bond_order": 0.34}, {"atoms": "O9–H18", "length_ang": 1.183, "bond_order": 0.44}, {"atoms": "O10–H18", "length_ang": 1.228, "bond_order": 0.39}], "other_imaginary_modes_counted_as_real_per_cm": ["23i"]}, {"point": "intermediate 5", "what": "an adduct", "molecules": "SiH₃POF₃⁻ + 2 HF + 2 H₂O", "free_energy_at_25_C_kJ_per_mol": {"ωB97M-V": 13.7, "PBE0-D3(BJ)": 9.8, "r²SCAN-D4": 3.2, "LC-ωPBE-D3(BJ)": 11.8, "CCSD(T)": 20.9, "ωB97M-V in C-PCM": 5.4}, "energy_without_thermal_terms_by_ωB97M-V_kJ_per_mol": -56.6, "centre": "Si2", "centre's_charge": 1.75, "centre's_neighbours": [{"atoms": "Si2–P5", "group": "PH₂, which leaves", "length_ang": 2.269, "bond_order": 0.88, "charge": -0.24}, {"atoms": "Si2–F1", "group": "F", "length_ang": 1.714, "bond_order": 0.49, "charge": -0.66, "hydrogen_bonds_accepted": 0, "angle_from_the_leaving_atom": 90}, {"atoms": "Si2–F3", "group": "F", "length_ang": 1.651, "bond_order": 0.58, "charge": -0.61, "hydrogen_bonds_accepted": 0, "angle_from_the_leaving_atom": 118}, {"atoms": "Si2–F4", "group": "F", "length_ang": 1.707, "bond_order": 0.49, "charge": -0.66, "hydrogen_bonds_accepted": 0, "angle_from_the_leaving_atom": 91}, {"atoms": "Si2–O9", "group": "OH", "length_ang": 1.689, "bond_order": 0.65, "charge": -0.83, "hydrogen_bonds_accepted": 1, "angle_from_the_leaving_atom": 127}]}, {"point": "saddle 5", "what": "Between the two ends of its descents, H13 moves from F7 to F6 and H15 moves from O8 to P5.", "unstable_mode_per_cm": "1088i", "that_mode_mostly_changes": ["O8–H15", "P5–H15"], "free_energy_at_25_C_kJ_per_mol": {"ωB97M-V": 61.3, "PBE0-D3(BJ)": 46.4, "r²SCAN-D4": 34.0, "LC-ωPBE-D3(BJ)": 48.5, "CCSD(T)": 74.0, "ωB97M-V in C-PCM": 58.6}, "energy_without_thermal_terms_by_ωB97M-V_kJ_per_mol": -6.3, "centre": "Si2", "centre's_charge": 1.8, "centre's_neighbours": [{"atoms": "Si2–P5", "group": "PH₃, which leaves", "length_ang": 2.294, "bond_order": 0.75, "charge": 0.05}, {"atoms": "Si2–F1", "group": "F", "length_ang": 1.738, "bond_order": 0.46, "charge": -0.63, "hydrogen_bonds_accepted": 1, "angle_from_the_leaving_atom": 84}, {"atoms": "Si2–F3", "group": "F", "length_ang": 1.64, "bond_order": 0.59, "charge": -0.6, "hydrogen_bonds_accepted": 0, "angle_from_the_leaving_atom": 123}, {"atoms": "Si2–F4", "group": "F", "length_ang": 1.688, "bond_order": 0.51, "charge": -0.65, "hydrogen_bonds_accepted": 0, "angle_from_the_leaving_atom": 91}, {"atoms": "Si2–O9", "group": "OH", "length_ang": 1.643, "bond_order": 0.76, "charge": -0.94, "hydrogen_bonds_accepted": 0, "angle_from_the_leaving_atom": 118}], "other_changing_bonds": [{"atoms": "P5–H15", "length_ang": 1.637, "bond_order": 0.61}, {"atoms": "F6–H13", "length_ang": 1.18, "bond_order": 0.38}, {"atoms": "F7–H13", "length_ang": 1.108, "bond_order": 0.44}, {"atoms": "O8–H15", "length_ang": 1.321, "bond_order": 0.33}]}, {"point": "intermediate 6", "what": "an adduct", "molecules": "SiH₄POF₃ + HF₂⁻ + 2 H₂O", "free_energy_at_25_C_kJ_per_mol": {"ωB97M-V": 22.3, "PBE0-D3(BJ)": 20.8, "r²SCAN-D4": 9.4, "LC-ωPBE-D3(BJ)": 12.1, "CCSD(T)": 31.8, "ωB97M-V in C-PCM": 19.5}, "energy_without_thermal_terms_by_ωB97M-V_kJ_per_mol": -48.2, "centre": "Si2", "centre's_charge": 1.85, "centre's_neighbours": [{"atoms": "Si2–P5", "group": "PH₃, which leaves", "length_ang": 2.355, "bond_order": 0.65, "charge": 0.32}, {"atoms": "Si2–F1", "group": "F", "length_ang": 1.633, "bond_order": 0.61, "charge": -0.59, "hydrogen_bonds_accepted": 0, "angle_from_the_leaving_atom": 123}, {"atoms": "Si2–F3", "group": "F", "length_ang": 1.675, "bond_order": 0.52, "charge": -0.63, "hydrogen_bonds_accepted": 0, "angle_from_the_leaving_atom": 86}, {"atoms": "Si2–F4", "group": "F", "length_ang": 1.69, "bond_order": 0.51, "charge": -0.63, "hydrogen_bonds_accepted": 0, "angle_from_the_leaving_atom": 82}, {"atoms": "Si2–O8", "group": "OH", "length_ang": 1.635, "bond_order": 0.76, "charge": -0.92, "hydrogen_bonds_accepted": 1, "angle_from_the_leaving_atom": 118}]}, {"point": "saddle 6", "what": "Between the two ends of its descents, Si2–F6 forms and Si2–P5 breaks.", "unstable_mode_per_cm": "67i", "that_mode_mostly_changes": ["Si2–F6"], "free_energy_at_25_C_kJ_per_mol": {"ωB97M-V": 19.7, "PBE0-D3(BJ)": 26.7, "r²SCAN-D4": 9.8, "LC-ωPBE-D3(BJ)": 15.2, "CCSD(T)": 31.0, "ωB97M-V in C-PCM": 18.8}, "energy_without_thermal_terms_by_ωB97M-V_kJ_per_mol": -49.0, "note": "By ωB97M-V, with the thermal terms, it lies under a neighbouring minimum, and so is no barrier from that side.", "centre": "Si2", "centre's_charge": 1.84, "centre's_neighbours": [{"atoms": "Si2–P5", "group": "PH₃, which leaves", "length_ang": 2.364, "bond_order": 0.63, "charge": 0.35}, {"atoms": "Si2–F1", "group": "F", "length_ang": 1.635, "bond_order": 0.58, "charge": -0.61, "hydrogen_bonds_accepted": 0, "angle_from_the_leaving_atom": 104}, {"atoms": "Si2–F3", "group": "F", "length_ang": 1.679, "bond_order": 0.52, "charge": -0.63, "hydrogen_bonds_accepted": 0, "angle_from_the_leaving_atom": 83}, {"atoms": "Si2–F4", "group": "F", "length_ang": 1.681, "bond_order": 0.52, "charge": -0.63, "hydrogen_bonds_accepted": 0, "angle_from_the_leaving_atom": 84}, {"atoms": "Si2–F6", "group": "F", "length_ang": 2.782, "bond_order": 0.06, "charge": -0.62, "hydrogen_bonds_accepted": 2, "angle_from_the_leaving_atom": 63}, {"atoms": "Si2–O8", "group": "OH", "length_ang": 1.645, "bond_order": 0.77, "charge": -0.93, "hydrogen_bonds_accepted": 0, "angle_from_the_leaving_atom": 144}]}, "the products' complex"], "barrier_at_25_C_kJ_per_mol": {"ωB97M-V": 61.3, "PBE0-D3(BJ)": 46.4, "r²SCAN-D4": 37.4, "LC-ωPBE-D3(BJ)": 48.5, "CCSD(T)": 74.0, "ωB97M-V in C-PCM": 58.6}}, "other_minima": [{"point": "intermediate 7", "what": "an adduct", "molecules": "SiH₄POF₄⁻ + HF + 2 H₂O", "free_energy_at_25_C_kJ_per_mol": {"ωB97M-V": 5.9, "PBE0-D3(BJ)": 13.0, "r²SCAN-D4": -0.5, "LC-ωPBE-D3(BJ)": 10.6, "CCSD(T)": 15.9, "ωB97M-V in C-PCM": 3.4}, "energy_without_thermal_terms_by_ωB97M-V_kJ_per_mol": -73.7, "centre": "Si2", "centre's_charge": 1.77, "centre's_neighbours": [{"atoms": "Si2–P5", "group": "PH₂, which leaves", "length_ang": 2.352, "bond_order": 0.76, "charge": -0.32}, {"atoms": "Si2–F1", "group": "F", "length_ang": 1.688, "bond_order": 0.52, "charge": -0.64, "hydrogen_bonds_accepted": 0, "angle_from_the_leaving_atom": 93}, {"atoms": "Si2–F3", "group": "F", "length_ang": 1.695, "bond_order": 0.5, "charge": -0.65, "hydrogen_bonds_accepted": 0, "angle_from_the_leaving_atom": 91}, {"atoms": "Si2–F4", "group": "F", "length_ang": 1.697, "bond_order": 0.5, "charge": -0.65, "hydrogen_bonds_accepted": 0, "angle_from_the_leaving_atom": 91}, {"atoms": "Si2–F7", "group": "F", "length_ang": 1.726, "bond_order": 0.48, "charge": -0.6, "hydrogen_bonds_accepted": 1, "angle_from_the_leaving_atom": 176}, {"atoms": "Si2–O9", "group": "OH₂", "length_ang": 1.974, "bond_order": 0.35, "charge": -0.7, "hydrogen_bonds_accepted": 0, "angle_from_the_leaving_atom": 92}]}], "net_reaction": {"about": "That bond's reaction with the neutral reagent, between separate molecules in the continuum with no explicit water, each at 1 mol/L but for water, which is pure. Against eight measured equilibria, ωB97M-V's net reactions are 28 kJ/mol (109%) too favourable for the four in which HF replaces a borate's OH, and 6 (47%) off on average for the rest. Against the NBS tables (Wagman et al., J. Phys. Chem. Ref. Data 11, Suppl. 2, 1982), ωB97M-V in SMD hydrates a lone HF 14 kJ/mol (43%) too weakly, and a water 4 kJ/mol (16%) too strongly, which by itself makes the side with HF too high.", "smiles": "F + F[Si](F)(F)P >> F[Si](F)(F)F + P", "free_energy_at_25_C_kJ_per_mol": {"ωB97M-V": -102.2, "PBE0-D3(BJ)": -89.7, "r²SCAN-D4": -105.2, "LC-ωPBE-D3(BJ)": -92.6, "CCSD(T)": -106.9, "ωB97M-V in C-PCM": -106.4}, "energy_without_thermal_terms_by_ωB97M-V_kJ_per_mol": -96.7}, "other_saddles_or_held_points": {"about": "These are the structures' own B3LYP-D4 energies, with no thermal terms, above the reactants' complex. None is on the paths above.", "list": [{"between": ["intermediate 7", "intermediate 1"], "is_a_saddle": true, "energy_kJ_per_mol": -25.9, "changing_bonds_ang": ["Si–O 2.83"]}, {"between": ["the products' complex", "intermediate 7"], "is_a_saddle": true, "energy_kJ_per_mol": -24.7, "changing_bonds_ang": ["Si–P 2.37", "P–H 1.75", "F–H 1.12", "F–H 1.79"]}, {"between": ["the products' complex", "an adduct"], "is_a_saddle": true, "energy_kJ_per_mol": -21.0, "changing_bonds_ang": ["Si–P 2.45", "Si–O 3.14"]}, {"between": ["intermediate 1", "an adduct"], "is_a_saddle": true, "energy_kJ_per_mol": -3.7, "changing_bonds_ang": ["P–H 1.65", "F–H 1.22"]}, {"between": ["intermediate 7", "intermediate 4"], "is_a_saddle": true, "energy_kJ_per_mol": -1.6, "changing_bonds_ang": ["Si–F 2.62", "F–H 1.09", "F–H 1.21"]}]}, "starts_in_the_search": 8108, "doubts": ["Some of these results are doubtful; see the notes after them."], "series": ["SiF₃ bound to a dopant, in which what changes is the group that leaves", "SiF₃–PH₂ with each etchant"], "structures_ang": {"the separate cluster": ["F 1.103 1.745 0.260", "Si -0.095 0.728 -0.042", "F -0.917 1.374 -1.253", "F -1.064 0.846 1.226", "P 0.653 -1.296 -0.544", "H -0.659 -1.842 -0.463", "H 0.978 -1.555 0.817"], "the reactants' complex": ["F -3.435 0.686 0.700", "Si -1.992 -0.008 0.666", "F -1.040 1.073 -0.020", "F -2.143 -1.201 -0.390", "P -1.218 -0.732 2.612", "F 1.985 2.496 -0.657", "F 1.182 1.606 -2.603", "O 1.918 0.673 1.385", "O 0.384 -0.906 -2.443", "O 1.336 -1.698 0.003", "H -1.378 0.557 3.192", "H -2.512 -1.190 2.987", "H -0.585 -0.901 -2.442", "H 0.949 -1.451 -0.875", "H 1.686 -0.167 0.931", "H 1.938 1.340 0.665", "H 1.590 2.064 -1.608", "H 0.686 -2.287 0.413", "H 0.648 0.047 -2.516"], "held point 1": ["F 0.855 2.373 1.079", "Si 1.306 0.904 1.520", "F 1.528 1.003 3.105", "F 0.004 -0.008 1.359", "P 3.112 0.056 0.552", "F -1.509 1.684 -1.379", "F 0.530 0.695 -1.658", "O -2.056 -2.390 -0.204", "O -3.157 0.187 0.084", "O 0.481 -1.946 -1.346", "H 3.954 0.955 1.264", "H 2.977 0.880 -0.594", "H -0.497 1.196 -1.516", "H -2.436 -1.490 -0.089", "H -1.166 -2.236 -0.592", "H -2.553 0.774 -0.433", "H -3.070 0.486 1.001", "H 0.532 -0.965 -1.457", "H 1.165 -2.159 -0.694"], "intermediate 1": ["F 1.206 -3.055 -1.461", "Si 0.170 -1.845 -1.079", "F -0.848 -2.275 -2.364", "F 0.534 -0.430 -1.848", "P -1.555 -1.911 0.379", "F 2.131 2.587 0.532", "F 1.230 -1.374 0.202", "O -1.493 1.501 1.042", "O -0.074 2.293 -1.229", "O 1.038 0.842 1.780", "H -0.900 -2.569 1.449", "H -2.231 -3.046 -0.129", "H 1.695 1.833 1.086", "H -1.866 0.624 0.837", "H -1.123 1.821 0.184", "H 0.733 2.533 -0.733", "H 0.117 1.398 -1.564", "H 0.076 1.064 1.647", "H 1.161 0.012 1.268"], "saddle 1": ["F -0.335 1.209 1.575", "Si 0.155 -0.331 2.135", "F 1.095 0.213 3.381", "F 0.376 -1.981 2.389", "P 1.674 -0.431 0.390", "F -1.390 -1.130 0.470", "F -1.276 -0.414 2.982", "O -1.519 -0.082 -1.653", "O 0.750 -1.060 -2.755", "O -0.783 2.378 -0.859", "H 2.714 -1.107 1.081", "H 2.243 0.861 0.536", "H -0.749 -0.443 -2.169", "H -1.294 0.872 -1.474", "H 1.189 -0.993 -1.875", "H 0.707 -2.012 -2.939", "H -1.449 -0.657 -0.491", "H -1.496 3.031 -0.781", "H -0.612 2.074 0.057"], "intermediate 2": ["F -2.910 -0.909 0.891", "Si -1.259 -0.918 1.314", "F -1.184 0.808 0.897", "F 0.437 -0.850 1.710", "P -0.671 -1.449 -0.928", "F -1.633 -0.448 2.903", "F -1.320 -2.558 1.774", "O 0.666 2.027 -0.345", "O 2.467 0.544 0.676", "O 0.373 1.075 -2.697", "H 0.340 -2.423 -0.715", "H -1.681 -2.392 -1.257", "H -0.113 1.609 0.145", "H 0.562 1.730 -1.329", "H 1.808 -0.035 1.128", "H 2.987 0.952 1.386", "H 1.482 1.521 0.033", "H -0.332 1.498 -3.213", "H -0.017 0.217 -2.373"], "saddle 2": ["F -0.335 1.271 1.315", "Si -0.026 -0.273 2.043", "F 0.305 -1.815 2.680", "F -1.309 -0.039 3.122", "P 1.725 -0.544 0.429", "F -1.126 -0.996 0.911", "F 1.061 0.453 3.134", "O -1.531 -0.461 -1.704", "O 0.813 -1.129 -2.334", "O -1.184 2.174 -1.093", "H 2.685 -1.418 0.992", "H 2.493 0.642 0.500", "H -0.187 -0.845 -2.172", "H -1.501 0.527 -1.633", "H 1.202 -0.493 -2.961", "H 1.282 -0.928 -1.317", "H -1.481 -0.741 -0.761", "H -1.987 2.702 -0.962", "H -0.900 1.913 -0.189"], "intermediate 3": ["F -1.253 1.540 1.230", "Si -0.360 0.433 2.149", "F 0.373 1.709 2.958", "F 0.728 -0.648 2.836", "P 1.505 0.782 0.425", "F -0.921 -0.806 1.129", "F -1.549 0.200 3.280", "O -0.029 -2.446 -0.864", "O -0.062 -0.421 -2.730", "O -1.783 1.440 -1.534", "H 1.964 -0.330 -0.308", "H 2.723 1.243 0.963", "H 0.872 -2.742 -0.662", "H -0.020 -1.193 -2.113", "H -0.464 -0.770 -3.539", "H 1.325 1.713 -0.617", "H -0.298 -1.913 -0.088", "H -1.583 1.426 -0.580", "H -1.171 0.781 -1.934"], "saddle 3": ["F -0.032 0.237 -3.950", "Si -0.201 -0.394 -2.465", "F 0.818 -1.669 -2.304", "F -1.319 0.505 -1.640", "P -0.743 -1.718 0.806", "F -1.422 -1.452 -2.870", "F 0.984 0.576 -1.765", "O 2.664 0.078 0.466", "O -0.879 2.180 0.600", "O 0.929 1.132 2.391", "H 0.157 -2.127 1.826", "H -1.575 -2.864 0.916", "H -1.538 -0.912 1.663", "H 0.228 1.481 1.788", "H 2.082 0.415 1.184", "H -1.770 2.304 0.963", "H 2.128 0.194 -0.339", "H 0.493 0.436 2.905", "H -1.005 1.600 -0.174"], "the products' complex": ["F 1.282 -0.640 -2.509", "Si 0.205 -1.324 -1.421", "F -0.855 0.020 -1.561", "F 1.164 -2.697 -1.217", "P 1.942 2.413 0.766", "F -0.683 -2.115 -2.620", "F 0.918 -0.607 -0.078", "O -1.037 -2.089 -0.179", "O -1.419 1.712 0.490", "O -1.778 -0.625 1.838", "H 2.697 1.438 1.466", "H 2.478 2.108 -0.511", "H -1.220 1.179 -0.311", "H 2.830 3.488 1.031", "H -1.314 -1.524 0.621", "H -1.848 -2.427 -0.591", "H -0.555 2.102 0.726", "H -1.156 -0.704 2.578", "H -1.650 0.293 1.482"], "held point 2": ["F -1.445 -0.792 2.275", "Si -1.528 -1.424 0.808", "F -0.028 -1.438 0.257", "F -1.873 -2.971 1.052", "P -2.987 -0.544 -0.613", "F 3.236 -0.538 -0.009", "F 2.329 -0.348 -2.096", "O 1.831 0.751 1.848", "O 0.031 0.986 -2.217", "O -0.398 1.730 0.458", "H -4.078 -1.115 0.099", "H -3.025 0.701 0.065", "H -0.650 0.353 -2.491", "H 0.400 1.409 0.934", "H 2.398 1.462 2.183", "H 2.384 0.281 1.175", "H 2.782 -0.446 -1.053", "H -0.248 1.480 -0.481", "H 0.870 0.463 -2.193"], "intermediate 4": ["F -0.954 -0.934 2.219", "Si -1.597 -1.078 0.655", "F -2.108 -1.166 -0.961", "F -1.524 -2.715 0.748", "P -3.400 0.161 1.219", "F 3.467 1.576 -0.154", "F 2.736 1.335 -2.304", "O 0.386 0.186 -2.331", "O 1.745 0.515 1.501", "O -0.145 -0.345 0.074", "H -4.374 -0.588 0.510", "H -3.649 -0.431 2.483", "H 2.431 0.909 0.897", "H 0.627 -0.010 0.693", "H 1.269 0.644 -2.354", "H -0.249 0.816 -2.705", "H 3.109 1.459 -1.233", "H 0.039 -0.130 -0.930", "H 2.191 -0.205 1.974"], "saddle 4": ["F -1.344 -1.116 2.065", "Si -1.738 -1.165 0.404", "F -2.083 -1.230 -1.265", "F -1.669 -2.812 0.445", "P -3.737 -0.180 0.814", "F 3.369 1.562 0.336", "F 2.703 1.425 -1.856", "O 1.457 0.409 1.821", "O 0.551 0.195 -2.157", "O -0.265 -0.407 0.030", "H -3.296 0.779 1.761", "H -3.753 0.705 -0.292", "H 0.729 -0.610 -2.672", "H 0.372 -0.127 0.762", "H 1.856 -0.320 2.321", "H 2.201 0.821 1.321", "H 3.065 1.502 -0.696", "H 0.141 -0.117 -1.092", "H 1.441 0.687 -2.050"], "intermediate 5": ["F -1.356 -2.207 1.005", "Si 0.294 -2.225 0.538", "F -0.067 -3.336 -0.627", "F 1.926 -2.256 0.041", "P 0.878 -3.002 2.589", "F 1.842 0.788 -0.935", "F -1.462 3.210 -0.910", "O 0.694 2.952 -1.971", "O 0.192 -0.614 0.042", "O -1.999 0.852 0.396", "H 0.028 -2.176 3.366", "H 2.047 -2.223 2.775", "H 1.139 2.141 -1.618", "H -2.797 0.460 0.008", "H 0.601 2.808 -2.926", "H -0.557 3.101 -1.371", "H 1.133 0.147 -0.500", "H -1.871 1.700 -0.081", "H -0.666 -0.118 0.181"], "saddle 5": ["F -1.015 1.274 0.258", "Si 0.566 1.925 0.570", "F -0.155 3.291 1.122", "F 2.068 2.499 1.084", "P 0.810 0.040 1.855", "F 0.980 -1.700 -2.150", "F -0.121 0.215 -2.750", "O 0.069 -2.280 0.196", "O 1.035 1.866 -1.003", "O -2.359 -1.128 -0.020", "H -0.143 0.146 2.885", "H 2.020 0.059 2.572", "H 0.409 -0.718 -2.473", "H 0.475 -2.097 -0.703", "H 0.498 -1.308 0.981", "H -0.884 -2.004 0.090", "H 0.480 1.346 -1.630", "H -1.971 -0.230 0.015", "H -2.762 -1.195 -0.899"], "intermediate 6": ["F 2.593 -0.771 2.047", "Si 1.557 -0.085 0.989", "F 2.669 1.118 0.641", "F 0.291 -1.025 1.595", "P 0.092 1.665 1.571", "F -2.307 0.929 -0.987", "F -2.527 -1.324 -0.676", "O 1.498 -0.644 -0.546", "O -0.251 -2.528 -1.228", "O 0.162 1.466 -2.012", "H -1.165 1.514 0.962", "H 0.495 2.974 1.268", "H -0.188 -3.324 -0.678", "H -2.421 -0.178 -0.831", "H 0.853 -1.382 -0.749", "H -1.132 -2.128 -1.008", "H -0.186 1.693 2.948", "H -0.738 1.289 -1.659", "H 0.704 0.741 -1.646"], "saddle 6": ["F 2.105 0.556 2.334", "Si 1.100 0.345 1.061", "F 1.883 1.472 0.092", "F -0.019 -0.557 1.932", "P -0.488 2.081 1.291", "F -1.009 0.394 -0.752", "F -1.925 -1.712 -0.663", "O 1.578 -0.901 0.098", "O 0.119 -3.234 0.238", "O 0.362 1.093 -2.931", "H -0.616 2.937 0.191", "H -0.163 2.971 2.333", "H 0.386 -3.859 -0.453", "H -1.498 -0.723 -0.702", "H 1.113 -1.762 0.223", "H -0.683 -2.787 -0.117", "H -1.798 1.701 1.609", "H -0.287 1.159 -3.646", "H -0.163 0.825 -2.140"], "intermediate 7": ["F -1.104 2.838 -0.637", "Si -0.676 1.498 0.297", "F -0.390 2.428 1.685", "F -0.836 0.416 -1.001", "P -2.892 1.096 0.975", "F 1.438 -2.029 -2.031", "F 0.982 1.693 -0.140", "O -0.069 -2.387 0.219", "O -0.001 -0.024 1.355", "O 2.204 0.258 -1.999", "H -2.972 -0.295 0.696", "H -2.676 0.904 2.368", "H 0.361 -3.055 0.773", "H 1.729 0.787 -1.308", "H 0.482 -2.331 -0.593", "H -0.044 -0.932 0.911", "H -0.455 -0.115 2.209", "H 1.771 -1.060 -2.009", "H 3.146 0.310 -1.770"]}, "notes_on_the_results": {"doubts": ["The highest point of the climb is the reactants' complex, and no saddle, so the barrier is only a rough one."]}, "run_times": ["search by a learned potential (OrbMol-v2) plus a model of solvation, 2 runs (12 to 19 atoms): 333 to 977 s each on 16 vCPUs (AMD EPYC, Intel Xeon).", "convergence of saddles, with the descents to their ends, by B3LYP-D4 in C-PCM water, in PySCF, 15 runs (19 atoms): 245 to 1,065 s each on 8 vCPUs (AMD EPYC, Intel Xeon).", "relaxation of the lowest candidates by B3LYP-D4 in C-PCM water, in PySCF, 10 runs (19 atoms): 76 to 588 s each on 8 vCPUs (AMD EPYC, Intel Xeon).", "vibrations by B3LYP-D4 in C-PCM water, in PySCF, 17 runs (19 atoms): 287 to 619 s each on 16 vCPUs (AMD EPYC, Intel Xeon).", "def2-TZVPD single points in PySCF, in four functionals in SMD water, and in ωB97M-V also in C-PCM and a vacuum, 28 runs (2 to 19 atoms): 11 to 656 s each on 4 vCPUs (AMD EPYC, Intel Xeon).", "search by a learned potential (OrbMol-v2) plus a model of solvation, 4 runs (2 to 7 atoms): 11 to 22 s each on 4 vCPUs (AMD EPYC, Intel Xeon).", "relaxation of the lowest candidates by B3LYP-D4 in C-PCM water, in PySCF, 5 runs (2 to 12 atoms): 12 to 105 s each on 4 vCPUs (AMD EPYC, Intel Xeon).", "vibrations by B3LYP-D4 in C-PCM water, in PySCF, 5 runs (2 to 12 atoms): 7 to 189 s each on 4 vCPUs (AMD EPYC)."]}